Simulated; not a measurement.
{"formula": "NaSr2CrF8", "space_group": "P2_1/c", "property": "band gap and magnetic moments under pressure", "method": {"name": "r²SCAN+U (U = 1 eV on Cr), from cells of slightly less and more volume with the shape and atoms relaxed, at 0 K", "program": "dft", "known_error": "In our tests of r²SCAN on nine mostly stiff crystals without moments, the gap's dE/d ln V was on average 1.0 eV from the measured one and its dE/dP 7 meV per GPa, though a soft crystal's error per GPa can be many times that, and those tests say nothing of a magnet's slopes."}, "notes": ["The remaining notes are on the crystal's structure and ground state.", "In our tests on five chlorides and bromides, the gap in r²SCAN with a U was up to 1.5 eV too narrow. We have tested no fluoride, whose gap may be several eV too narrow.", "r²SCAN+U can choose the wrong magnetic order, or give one to a crystal that really has none."], "caution": "Some of these results are doubtful; see the notes after them.", "structure": {"cell": {"a": 7.721, "b": 6.271, "c": 14.796, "beta": 112.21}, "sites": [["Na", "4e", 0.1392, 0.168, 0.4403], ["Sr", "4e", 0.0983, 0.2197, 0.1977], ["Sr", "4e", 0.4158, 0.6517, 0.356], ["Cr", "4e", 0.3059, 0.7195, 0.0975], ["F", "4e", 0.0807, 0.6951, 0.9844], ["F", "4e", 0.1449, 0.0582, 0.8449], ["F", "4e", 0.1735, 0.6224, 0.1778], ["F", "4e", 0.1861, 0.5578, 0.8271], ["F", "4e", 0.2529, 0.0134, 0.1098], ["F", "4e", 0.3547, 0.0709, 0.5828], ["F", "4e", 0.4534, 0.6874, 0.5282], ["F", "4e", 0.4719, 0.2375, 0.784]], "relaxed_in": "r²SCAN+U (U = 1 eV on Cr)", "starting_structure": "a measured one from the Crystallography Open Database"}, "values": {"gap_slope_with_pressure_meV_per_GPa": 10.8, "gap_slope_with_log_volume_eV": -0.56, "least_direct_gap_slope_with_log_volume_eV": -0.58, "log_moment_slope_with_log_volume": 0.02, "hydrostatic_bulk_modulus_GPa": 51.8}, "ground_state": {"method": "r²SCAN+U", "program": "dft", "energy_above_hull_meV_per_atom": 0, "band_gap_eV": 4.18, "magnetic_order": "ferromagnetic", "kind_of_order_is_decided_in_this_method": false}, "notes_on_the_results": {"notes": ["With 2% less and more volume (steps of 0.02 in ln V), and the shape and atoms relaxed, in the same magnetic order, the pressure changes by +1.05 and −1.03 GPa, which is a bulk modulus of 51.8 GPa. Each 1% of volume changes a by 0.61%, b by 0.14% and c by 0.42%, and the angles too.", "The r²SCAN+U gap changes by +12 meV when squeezed and by −10 meV when stretched, so dE/d ln V is −0.56 eV and dE/dP is 10.8 meV per GPa.", "The gap stays direct, so the least direct gap has nearly the same slope.", "The integral of the spin density's size, which is 0.26 μB per atom, changes by −0.04% when squeezed and by +0.04% when stretched, so d ln m/d ln V is 0.02. The net moment doesn't change.", "A slope of under 1 eV in the volume is within the method's error, so even its sign is unsure.", "The remaining notes are on the crystal's structure and ground state.", "The magnetic order is undecided, since the lowest states are too close to rank with confidence.", "The gap depends on the order: in r²SCAN+U and on the same k-points, another state, with opposed spins and no net moment, has a gap that is 0.07 eV wider."]}, "run_times": {"this_property": ["r²SCAN+U relaxation in a fixed cell, 9 runs (48 atoms, 60 k-points, spin-polarised): from 70 s (2 steps) to 3.6 min (3 steps) on 16 vCPUs, summing to 22 min.", "r²SCAN+U single point with band energies, 3 runs (48 atoms, 60 k-points, bands at 27 k-points, spin-polarised): 55 to 76 s each on 16 vCPUs, summing to 3.4 min.", "Together these used 6.7 vCPU-hours."]}}